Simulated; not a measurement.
{"formula": "K2Pd2US4", "space_group": "C2/m", "property": "orbital make-up of the electronic states", "method": {"name": "r²SCAN, with Löwdin's projections of the states", "program": "our DFT code", "known_error": "In our tests on 61 crystals, our DFT code and VASP agreed within 0.05 eV on a centre and 1 point on a share nine times in ten, but another choice of orbitals often changes a share by 10 to 60% of itself, and typically moves a centre by 0.1 eV, or by 0.3 for an early metal's d and 0.7 for a metal's p."}, "notes": ["Our DFT code projects the states on free atoms' orbitals, made orthogonal by Löwdin's method, and our own script averages over energy, so counts and shares are approximate.", "A shell's centre is the mean energy of the middle 80% of its filled states, over all its element's atoms, and its marks are the means around their 10% and 90% points. Its count includes its share of the bonds, so a formally empty shell has one too.", "Energies are from the Fermi level, and states are counted down to −12 eV, or −17 for K 3p, U 6d and S 3p. A shell may have gaps between its marks, so its centre is a mean and needn't be a level. Weight in a distant band can pull a mark far out, and the centre too.", "In reality the 5f states of U are much changed by spin–orbit coupling and by correlation, which are left out, so their figures are only a rough guide.", "Densities of states are of both spins, and are converged to about 5%, except beside narrow peaks and in dips. Those at the Fermi level are averaged over about 0.1 eV, so beside a steep edge they take in its tail.", "The empty d shell of K isn't projected on, though those of Ca, Sr and Ba are. So the other atoms' figures take in part of that weight, and can read up to about a fifth higher than they would beside one of those three.", "The rest of the states lies in shells that aren't named, such as most elements' outer s, or in no orbital, as between the atoms. Most metals' empty p shells aren't projected on, so their neighbours' counts and shares take in part of that weight.", "The d shell of U is wide enough to take in part of the neighbours' states, so its weight in the filled states and at the Fermi level can be too high.", "The remaining notes are on the crystal's structure and ground state.", "A partly filled 5f shell has several states in r²SCAN, and a calculation can end in one that is up to 0.1 eV per atom above the lowest, with another gap and another ranking of the magnetic orders. In our tests, r²SCAN's volumes for metals with moments on uranium ran from 4% too small to 7% too large.", "DFT can miss strong correlation in the 5f bands of uranium, so the real states at the Fermi level may be quite different.", "r²SCAN can give a metal moments that are too large, or that the real one lacks, and can choose the wrong order."], "caution": "The crystal's structure or ground state is in some doubt; see the notes after the results.", "values": {"filled_shells": {"K 3p": {"electrons_per_atom": 6.0, "centre_eV": -14.51, "lower_mark_eV": -14.7, "upper_mark_eV": -14.2}, "Pd 4d": {"electrons_per_atom": 9.1, "centre_eV": -2.6, "lower_mark_eV": -4.9, "upper_mark_eV": -0.7}, "U 6d": {"electrons_per_atom": 2.6, "centre_eV": null, "lower_mark_eV": null, "upper_mark_eV": -1.5}, "U 5f": {"electrons_per_atom": 2.9, "centre_eV": -1.3, "lower_mark_eV": -3.4, "upper_mark_eV": -0.5}, "S 3p": {"electrons_per_atom": 4.6, "centre_eV": -3.61, "lower_mark_eV": -5.2, "upper_mark_eV": -1.1}}, "states_at_the_fermi_level_per_eV_per_atom": 0.19, "mean_states_per_eV_per_atom_in_ranges_from_the_fermi_level": {"−1.5 to 0 eV": 0.66, "−0.3 to 0 eV": 0.41, "0 to 0.3 eV": 0.4, "0 to 1.5 eV": 0.74}, "shares_at_the_fermi_level_percent": {"Pd 4d": 39, "S 3p": 29, "U 5f": 23, "U 6d": 4, "the rest": 5}, "states_at_the_fermi_level_per_eV_per_atom_of_its_element": {"Pd 4d": 0.33, "U 6d": 0.06, "U 5f": 0.39, "S 3p": 0.12}}, "structure": {"cell": {"a": 14.526, "b": 3.981, "c": 7.58, "beta": 110.02}, "sites": [["K", "4i", 0.1347, 0, 0.5702], ["Pd", "4i", 0.3123, 0, 0.9858], ["U", "2a", 0, 0, 0], ["S", "4i", 0.1906, 0, 0.1885], ["S", "4i", 0.484, 0, 0.2305]], "relaxed_in": "r²SCAN", "starting_structure": "a calculated one from the Alexandria database"}, "ground_state": {"method": "r²SCAN", "program": "our DFT code", "energy_above_hull_meV_per_atom": 47, "magnetic_order": "antiferromagnetic"}, "notes_on_the_results": {"notes": ["Part of U 6d lies far down, among the s bands, which pull its lower mark down to −13.3 eV, and can pull its centre too, which comes out at −5.14 eV, so neither is given as a value.", "Within 1.5 eV of the Fermi level the density of states, per eV and atom and averaged over about 0.1 eV, is highest (1.57) at +1.25 eV. It stays above half of that from +0.88 to +1.38 eV. Within 1.5 eV of the Fermi level it is lowest (0.19) at the Fermi level.", "The remaining notes are on the crystal's structure and ground state.", "The ground state's moments on uranium are the spins alone, without the orbital moments that spin–orbit coupling brings. The real moments on uranium, and their order, may be quite different, and in many such metals they vanish.", "The ground state's bands, in r²SCAN, touch or overlap only slightly, and that functional can close a real gap.", "Spin–orbit coupling takes the ground state's density of states at the Fermi level from 0.19 to 0.29 per eV per atom."]}, "run_times": {"this_property": ["Our DFT code, r²SCAN single point with density of states (18 atoms, 5×5×5 k-mesh, 900-point k-mesh for the density of states, spin-polarised): 19 min on 16 vCPUs (Intel Xeon)."]}}